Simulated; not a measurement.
{"subject": "Diffusion of B along the coincidence interface of Ir(111) with Al-terminated α-Al2O3(0001)", "series": ["Solutes and the host's own atoms diffusing along the coincidence interface of Ir(111) with Al-terminated α-Al2O3(0001), in which the moving element changes", "Diffusion of B along interfaces of Ir (fcc), in which the liner or cap changes"], "method": "Plane-wave PAW r²SCAN, at a cutoff of 570 eV, with no spin–orbit coupling, zero-point energy, tunnelling or entropy. The periodic cell has 152 sites and one defect, 9.4 Å from its images. Its size is fixed, as are the atoms at its second interface, 13.1 Å away through the Ir and 9.5 Å on the other side. The perfect crystal's cell has 108 sites, and meshes that are about as dense. A learned potential proposed the defect's forms and the hops between them, some of several atoms at once, from 4.5 Å into the Ir, where heights are negative, to 1.0 Å beyond the interface. The guest wasn't tried on the sites of the Al2O3 or inside that, where it may lie lower. An optimiser of ours then relaxed on r²SCAN's forces the forms that might be lowest, and the forms and saddles of the lowest routes, aiming at 0.03 eV/Å, on 6 k-points and with a Gaussian smearing of 0.25 eV. Those runs had no spin. Hops in which atoms pass from site to site in a ring round the cell were left out. Each relaxed hop was traced from end to end, in steps that move no atom by more than about 1 Å, so a short one may have no points but its ends and its top. No frequencies were calculated. Each energy is a single point on 36 k-points, with a search for lower electronic states, extrapolated from a smearing of 0.15 eV. There the program solves a few k-points and interpolates to the rest, and the search's trials take a coarser mesh. The other methods are such single points on r²SCAN's deciding structures, on 36 k-points, scaled to their own volume of Ir: PBEsol (510 eV, lengths × 0.9959) and RPBE (510 eV, lengths × 1.011). Lengths, charges and moments are r²SCAN's. A route is a chain of hops that carries B on without end, at least partly along the named direction, and its migration barrier is its highest point over that defect's lowest form. Each activation energy counts from the lowest state in its own cell, so where the interface binds the mover it can have a higher one than the crystal and still carry more. An activation energy adds the cost of forming that defect from the lowest state of B in the same cell, with the host's atoms taken from or given to the perfect crystal. B was made to travel only as an interstitial.", "known_errors": "In random cases without a gap, a second search, twice as hard and on another potential, changed the easiest direction's value by 0.03 eV on average (2% of the mean value), and by over 0.1 eV in 4 of 32, and the other direction's by 0.02 eV on average (1% of the mean value), and by over 0.1 eV in 3 of 32. In tests, mostly of metals' grain boundaries, a new search in a cell of about twice the area changed the easiest direction's value by 0.15 eV on average (8% of the mean value), and by over 0.1 eV in 7 of 12, and the other direction's by 0.13 eV on average (6% of the mean value), and by over 0.1 eV in 3 of 11. One ordered boundary or interface at 0 K isn't a real one, which is more disordered and has many routes.", "lab_check": "This sort missed its lab check, of activation energies along wires' interfaces. Differences between liners or caps were off by 0.39 eV, or 128% of their measured size. Real liners and caps are often amorphous, and ours are crystals.", "clean_interface": {"method": "r²SCAN", "surface_cells_of_wire_and_partner": [3, 1], "angle_between_their_shortest_lattice_vectors_deg": 30.0, "wire_strain_percent": 0, "partner_principal_strains_percent": [-1.1, -1.1], "wire_thickness_A": 13.1, "partner_thickness_A": 9.6, "wire_atoms_in_a_full_layer": 12, "wire_atoms_added_at_the_interface": 0, "wires_outer_layers": [{"atoms": 12, "spacing_from_the_partners_first_layer_A": 2.04}], "pairs_across_the_interface": {"Ir-Al": {"shortest_A": 2.61, "within_3.14_A": {"pairs_per_nm2": 15.6, "mean_A": 2.61}}, "Ir-O": {"shortest_A": 2.55}}, "work_of_separation_J_m2": 1.23, "work_of_parting_one_layer_within_the_wire_J_m2": 4.98, "found_by": "learned potentials' searches over translations and the number of the wire's atoms, with the lowest forms relaxed in r²SCAN. The orientation and termination were chosen, and the interface was kept sharp.", "works_between_the_materials": "They're of this form in a slab with the oxide's far face bare, since a second interface raises them."}, "in_the_perfect_crystal": [{"defect": "B on a site", "searched": {"PET-MAD": {"starts": 5, "forms": 1}, "r²SCAN": {"forms": 1}}, "forms": [{"form": "A", "B": {"neighbours_A": {"Ir": [2.04, 2.04, 2.04, 2.05, 2.47]}, "next_atom_beyond_those_A": 3.06, "Voronoi_volume_A3": 12.5, "from_the_nearest_Ir_site_A": 1.39, "Bader_charge_e": 0.48}, "over_the_lowest_form_eV": {"r²SCAN": 0.0}}], "lowest_form_over_the_lowest_state_of_B_here_eV": {"r²SCAN": 0.61, "PBEsol": 0.79, "RPBE": 0.68}}, {"defect": "B as an interstitial", "searched": {"PET-MAD": {"starts": 23, "forms": 2, "paths": 8}, "r²SCAN": {"forms": 2, "paths": 1}}, "forms": [{"form": "A", "B": {"neighbours_A": {"Ir": [2.05, 2.05, 2.05, 2.05, 2.05, 2.05]}, "next_atom_beyond_those_A": 3.36, "Voronoi_volume_A3": 8.7, "Bader_charge_e": 0.39}, "over_the_lowest_form_eV": {"r²SCAN": 0.0}}, {"form": "B", "B": {"neighbours_A": {"Ir": [1.92, 1.93, 1.93, 1.93]}, "next_atom_beyond_those_A": 3.2, "Voronoi_volume_A3": 10.5, "Bader_charge_e": 1.04}, "over_the_lowest_form_eV": {"r²SCAN": 2.33}}], "lowest_form_over_the_lowest_state_of_B_here_eV": {"r²SCAN": 0.0, "PBEsol": 0.0, "RPBE": 0.0}, "main_hops": [{"hop": 1, "between_forms": ["A", "B"], "atoms_that_move_A": [["B", 1.66]], "B_at_the_top": {"neighbours_A": {"Ir": [1.89, 1.89, 1.89, 2.1]}, "next_atom_beyond_those_A": 2.86, "Voronoi_volume_A3": 10.2, "Bader_charge_e": 1.07}, "top_over_its_two_ends_eV": {"r²SCAN": [2.4, 0.07]}, "top_over_the_lowest_form_eV": {"r²SCAN": 2.4}}], "lowest_route_in_any_direction": {"hops_in_a_repeat": 2, "repeat_A": 2.72, "highest_hop": 1, "migration_barrier_eV": {"r²SCAN": 2.4, "PBEsol": 2.5, "RPBE": 2.26}}}], "at_the_interface": [{"defect": "B on a site", "searched": {"PET-MAD": {"starts": 20, "forms": 7}, "r²SCAN": {"forms": 4}}, "forms": [{"form": "A", "B": {"height_A": 0.04, "neighbours_A": {"O": [1.39]}, "next_atom_beyond_those_A": 2.05, "Voronoi_volume_A3": 11.7, "from_the_nearest_Ir_site_A": 1.44, "Bader_charge_e": 1.16}, "over_the_lowest_form_eV": {"r²SCAN": 0.0}}]}, {"defect": "B as an interstitial", "searched": {"PET-MAD": {"starts": 70, "forms": 13, "paths": 82}, "r²SCAN": {"forms": 3, "paths": 4, "further_tops_looked_at": 17}}, "forms": [{"form": "A", "B": {"height_A": 0.9, "neighbours_A": {"O": [1.52, 1.52, 1.52]}, "next_atom_beyond_those_A": 2.29, "Voronoi_volume_A3": 7.7, "Bader_charge_e": 1.76}, "over_the_lowest_form_eV": {"r²SCAN": 0.0}}, {"form": "B", "B": {"height_A": 0.61, "neighbours_A": {"O": [1.4, 1.44]}, "next_atom_beyond_those_A": 1.98, "Voronoi_volume_A3": 8.5, "Bader_charge_e": 1.67}, "over_the_lowest_form_eV": {"r²SCAN": 0.61}}], "lowest_form_over_the_lowest_state_of_B_here_eV": {"r²SCAN": 0.0, "PBEsol": 0.0, "RPBE": 0.0}, "main_hops": [{"hop": 1, "between_forms": ["A", "B"], "atoms_that_move_A": [["B", 1.68]], "B_at_the_top": {"height_A": 0.44, "neighbours_A": {"O": [1.41]}, "next_atom_beyond_those_A": 1.96, "Voronoi_volume_A3": 8.9, "Bader_charge_e": 1.25}, "top_over_its_two_ends_eV": {"r²SCAN": [1.15, 0.54]}, "top_over_the_lowest_form_eV": {"r²SCAN": 1.15}}, {"hop": 2, "between_forms": ["A", "B"], "atoms_that_move_A": [["B", 3.35], ["O", 0.88]], "B_at_the_top": {"height_A": 0.41, "neighbours_A": {"O": [1.48]}, "next_atom_beyond_those_A": 1.82, "Voronoi_volume_A3": 8.5, "Bader_charge_e": 1.17}, "top_over_its_two_ends_eV": {"r²SCAN": [1.38, 0.77]}, "top_over_the_lowest_form_eV": {"r²SCAN": 1.38}}], "lowest_route_along_[-101]": {"hops_in_a_repeat": 2, "repeat_A": {"[-101]": 4.08, "[1-21]": 2.36}, "highest_hop": 2, "migration_barrier_eV": {"r²SCAN": 1.38, "PBEsol": 1.41, "RPBE": 1.3}}, "lowest_route_along_[1-21]": {"hops_in_a_repeat": 2, "repeat_A": {"[-101]": 4.08, "[1-21]": 2.36}, "highest_hop": 2, "migration_barrier_eV": {"r²SCAN": 1.38, "PBEsol": 1.41, "RPBE": 1.3}}}], "result": {"in the perfect crystal": {"carried_in_r²SCAN_by": "B as an interstitial", "activation_energy_eV": {"r²SCAN": 2.4, "PBEsol": 2.5, "RPBE": 2.26}}, "along [-101]": {"carried_in_r²SCAN_by": "B as an interstitial", "activation_energy_eV": {"r²SCAN": 1.38, "PBEsol": 1.41, "RPBE": 1.3}}, "along [1-21]": {"carried_in_r²SCAN_by": "B as an interstitial", "activation_energy_eV": {"r²SCAN": 1.38, "PBEsol": 1.41, "RPBE": 1.3}}, "easiest_direction_less_the_perfect_crystal_eV": {"r²SCAN": -1.02, "PBEsol": -1.08, "RPBE": -0.96}, "with_the_segregation_energy_counted": {"about": "That difference plus the segregation energy is the change in the activation energy of the flux of B, while it's dilute and in equilibrium with the perfect crystal. A strongly bound one soon fills its sites, and then gains less."}, "log10_rates": {"about": "The common logarithm of (kT/h) exp(−E/kT), per second, with that activation energy as E. The prefactor is assumed, and entropies and correlation are left out, so it may be off by a few powers of ten.", "at_100_C": {"easiest direction": {"r²SCAN": -5.7, "PBEsol": -6.2, "RPBE": -4.7, "spread": 1.5}, "perfect crystal": {"r²SCAN": -19.5, "PBEsol": -20.9, "RPBE": -17.6, "spread": 3.3}}, "at_400_C": {"easiest direction": {"r²SCAN": 2.8, "PBEsol": 2.6, "RPBE": 3.4, "spread": 0.8}, "perfect crystal": {"r²SCAN": -4.8, "PBEsol": -5.6, "RPBE": -3.8, "spread": 1.8}}}}, "structures": {"of": "B as an interstitial, at the interface, relaxed in r²SCAN", "cell_A": [[8.1561, 4.7089, 0.0], [-8.1561, 4.7089, 0.0], [0.0, 0.0, 22.6307]], "interface_at_z_A": 11.32, "symbols": "Ir Ir Ir O O O Al Ir Ir Ir O O O Al Ir Ir Ir O O O Al Ir Ir Ir O O O Al Ir Ir Ir Ir Ir Ir Ir Ir Ir Ir Ir Ir Ir Ir Ir Al O O O Al Al O O O Al Al O O O Al Al Ir Ir Ir Ir Ir Ir Ir Ir Ir Ir Ir Ir Ir Ir Ir Al O O O Al Al O O O Al Al O O O Al Al Ir Ir Ir Ir Ir Ir Ir Ir Ir Ir Ir Ir Ir Ir Ir Al O O O Al Al O O O Al Al O O O Al Al Ir Ir Ir Ir Ir Ir Ir Ir Ir Ir Ir Ir Ir Ir Ir Al O O O Al Al O O O Al Al O O O Al Al B", "lowest_form_A": [[0.06, 3.17, 21.89], [2.72, 3.08, 21.89], [1.31, 0.82, 21.89], [1.31, 0.86, 19.34], [2.68, 3.06, 19.34], [0.09, 3.15, 19.34], [-1.36, 2.36, 19.86], [-4.02, 5.52, 21.89], [-1.36, 5.43, 21.89], [-2.77, 3.17, 21.89], [-2.77, 3.21, 19.34], [-1.4, 5.41, 19.34], [-3.99, 5.5, 19.34], [-5.44, 4.71, 19.86], [4.14, 5.52, 21.89], [6.8, 5.43, 21.89], [5.38, 3.17, 21.89], [5.38, 3.21, 19.34], [6.76, 5.41, 19.34], [4.17, 5.5, 19.34], [2.72, 4.71, 19.86], [0.06, 7.88, 21.89], [2.72, 7.78, 21.89], [1.31, 5.53, 21.89], [1.31, 5.57, 19.34], [2.68, 7.77, 19.34], [0.09, 7.86, 19.34], [-1.36, 7.06, 19.86], [1.36, 2.36, 1.46], [0.0, -0.0, 1.45], [-1.36, 2.35, 1.42], [-1.36, 3.92, 3.62], [-2.72, 1.57, 3.62], [0.0, 1.57, 3.62], [-0.0, 3.14, 5.84], [-1.36, 0.78, 5.84], [1.36, 0.78, 5.84], [1.36, 2.36, 7.98], [0.0, 0.0, 8.04], [-1.36, 2.35, 8.0], [2.7, 1.57, 10.2], [1.37, 3.9, 10.2], [0.01, 1.59, 10.2], [-0.01, -0.03, 12.26], [1.35, 3.69, 12.94], [0.21, 1.68, 12.94], [2.52, 1.7, 12.94], [-1.37, 2.38, 13.8], [1.36, 2.36, 14.51], [-1.33, 0.91, 15.01], [-0.12, 3.1, 15.11], [-2.62, 3.1, 15.04], [-0.03, -0.04, 15.9], [-1.38, 2.36, 16.39], [0.0, 1.46, 17.21], [2.81, 1.63, 17.21], [1.26, 3.98, 17.21], [1.36, 2.36, 18.2], [0.0, 0.0, 18.46], [-2.72, 4.71, 1.46], [-4.08, 2.35, 1.45], [-5.44, 4.71, 1.42], [-5.44, 6.28, 3.62], [-6.8, 3.92, 3.62], [-4.08, 3.92, 3.62], [-4.08, 5.5, 5.84], [-5.43, 3.13, 5.84], [-2.72, 3.14, 5.84], [-2.72, 4.71, 8.01], [-4.08, 2.36, 8.07], [-5.43, 4.71, 8.0], [-1.4, 3.91, 10.2], [-2.68, 6.26, 10.2], [-4.08, 3.97, 10.22], [-4.08, 2.36, 12.32], [-2.69, 6.21, 12.92], [-4.06, 4.01, 12.89], [-1.41, 3.92, 12.93], [-5.45, 4.69, 13.8], [-2.72, 4.72, 14.03], [-5.45, 3.24, 15.04], [-4.2, 5.45, 15.01], [-6.7, 5.41, 15.11], [-4.08, 2.36, 15.87], [-5.43, 4.69, 16.39], [-4.06, 3.82, 17.21], [-1.27, 3.99, 17.23], [-2.82, 6.33, 17.21], [-2.72, 4.71, 18.2], [-4.08, 2.36, 18.45], [5.44, 4.71, 1.46], [4.08, 2.35, 1.46], [2.72, 4.71, 1.42], [2.72, 6.28, 3.62], [1.36, 3.92, 3.62], [4.08, 3.92, 3.62], [4.08, 5.5, 5.84], [2.73, 3.14, 5.83], [5.44, 3.14, 5.84], [5.44, 4.71, 8.01], [4.08, 2.36, 8.04], [2.72, 4.71, 8.0], [6.76, 3.9, 10.2], [5.48, 6.26, 10.22], [4.09, 3.97, 10.2], [4.12, 2.36, 12.26], [5.51, 6.22, 12.89], [4.1, 3.97, 12.93], [6.73, 3.94, 12.92], [2.74, 4.71, 13.8], [5.45, 4.71, 14.03], [2.74, 3.27, 15.11], [4.0, 5.43, 15.04], [1.46, 5.41, 15.01], [4.13, 2.35, 15.9], [2.74, 4.72, 16.39], [4.1, 3.82, 17.23], [6.89, 3.99, 17.21], [5.34, 6.32, 17.21], [5.44, 4.71, 18.2], [4.08, 2.36, 18.46], [1.36, 7.06, 1.46], [0.0, 4.71, 1.45], [-1.36, 7.06, 1.42], [-1.36, 8.63, 3.62], [-2.72, 6.28, 3.62], [0.0, 6.28, 3.62], [0.0, 7.85, 5.84], [-1.36, 5.49, 5.84], [1.36, 5.49, 5.84], [1.37, 7.06, 8.01], [0.0, 4.71, 8.04], [-1.36, 7.06, 8.01], [2.68, 6.25, 10.22], [1.4, 8.6, 10.2], [0.0, 6.32, 10.2], [-0.02, 4.74, 12.27], [1.38, 8.59, 12.93], [0.05, 6.33, 12.92], [2.64, 6.25, 12.89], [-1.36, 7.06, 13.78], [1.36, 7.06, 14.03], [-1.38, 5.61, 15.05], [-0.08, 7.77, 15.05], [-2.61, 7.82, 15.05], [-0.02, 4.76, 15.9], [-1.36, 7.06, 16.36], [0.01, 6.17, 17.21], [2.81, 6.35, 17.21], [1.26, 8.67, 17.23], [1.36, 7.06, 18.2], [0.0, 4.71, 18.46], [1.36, 2.36, 12.22]], "top_of_the_easiest_route_A": [[0.06, 3.17, 21.89], [2.72, 3.08, 21.89], [1.31, 0.82, 21.89], [1.31, 0.86, 19.34], [2.68, 3.06, 19.34], [0.09, 3.15, 19.34], [-1.36, 2.36, 19.86], [-4.02, 5.52, 21.89], [-1.36, 5.43, 21.89], [-2.77, 3.17, 21.89], [-2.77, 3.21, 19.34], [-1.4, 5.41, 19.34], [-3.99, 5.5, 19.34], [-5.44, 4.71, 19.86], [4.14, 5.52, 21.89], [6.8, 5.43, 21.89], [5.38, 3.17, 21.89], [5.38, 3.21, 19.34], [6.76, 5.41, 19.34], [4.17, 5.5, 19.34], [2.72, 4.71, 19.86], [0.06, 7.88, 21.89], [2.72, 7.78, 21.89], [1.31, 5.53, 21.89], [1.31, 5.57, 19.34], [2.68, 7.77, 19.34], [0.09, 7.86, 19.34], [-1.36, 7.06, 19.86], [1.37, 2.33, 1.46], [0.01, -0.02, 1.46], [-1.35, 2.33, 1.42], [-1.35, 3.89, 3.62], [-2.71, 1.54, 3.62], [0.01, 1.54, 3.62], [0.01, 3.11, 5.84], [-1.35, 0.75, 5.84], [1.37, 0.75, 5.84], [1.38, 2.33, 7.99], [0.0, -0.07, 8.01], [-1.35, 2.32, 7.99], [2.7, 1.49, 10.21], [1.42, 3.85, 10.21], [0.06, 1.46, 10.12], [0.01, -0.03, 12.26], [1.38, 3.86, 12.92], [-0.23, 1.72, 12.79], [2.58, 1.61, 12.91], [-1.4, 2.46, 14.01], [1.4, 2.43, 14.12], [-1.39, 0.93, 15.06], [-0.06, 3.08, 15.1], [-2.64, 3.14, 15.12], [-0.01, 0.02, 15.88], [-1.37, 2.37, 16.47], [0.01, 1.47, 17.23], [2.8, 1.65, 17.21], [1.26, 3.99, 17.21], [1.36, 2.37, 18.19], [0.0, 0.0, 18.45], [-2.71, 4.69, 1.46], [-4.07, 2.33, 1.46], [-5.43, 4.69, 1.42], [-5.42, 6.24, 3.63], [-6.79, 3.89, 3.62], [-4.07, 3.89, 3.62], [-4.07, 5.46, 5.84], [-5.43, 3.1, 5.84], [-2.72, 3.11, 5.84], [-2.7, 4.66, 8.02], [-4.07, 2.32, 8.04], [-5.42, 4.67, 8.0], [-1.35, 3.79, 10.3], [-2.66, 6.17, 10.25], [-4.07, 3.9, 10.2], [-4.09, 2.42, 12.3], [-2.7, 6.25, 12.89], [-4.04, 4.03, 12.95], [-1.42, 3.98, 13.07], [-5.45, 4.74, 13.78], [-2.75, 4.77, 14.08], [-5.47, 3.29, 15.05], [-4.2, 5.47, 15.05], [-6.74, 5.5, 15.01], [-4.11, 2.38, 15.89], [-5.44, 4.73, 16.36], [-4.08, 3.83, 17.22], [-1.27, 4.01, 17.23], [-2.82, 6.34, 17.21], [-2.72, 4.72, 18.19], [-4.08, 2.36, 18.45], [5.44, 4.69, 1.46], [4.09, 2.33, 1.45], [2.73, 4.69, 1.42], [2.73, 6.25, 3.63], [1.37, 3.89, 3.62], [4.09, 3.89, 3.62], [4.09, 5.46, 5.84], [2.74, 3.11, 5.83], [5.44, 3.1, 5.84], [5.46, 4.66, 8.0], [4.09, 2.3, 8.07], [2.73, 4.66, 8.02], [6.77, 3.8, 10.2], [5.45, 6.17, 10.19], [4.1, 3.88, 10.22], [4.04, 2.39, 12.34], [5.58, 6.35, 12.85], [4.13, 4.04, 12.9], [6.72, 3.97, 12.91], [2.72, 4.76, 13.76], [5.45, 4.72, 14.06], [2.73, 3.3, 15.05], [4.01, 5.48, 15.01], [1.47, 5.47, 15.03], [4.09, 2.38, 15.89], [2.72, 4.73, 16.36], [4.08, 3.83, 17.21], [6.89, 4.0, 17.21], [5.33, 6.33, 17.23], [5.44, 4.71, 18.19], [4.08, 2.36, 18.45], [1.36, 7.04, 1.46], [0.01, 4.69, 1.45], [-1.35, 7.04, 1.42], [-1.35, 8.6, 3.62], [-2.71, 6.25, 3.62], [0.01, 6.24, 3.62], [0.01, 7.8, 5.84], [-1.35, 5.46, 5.85], [1.37, 5.46, 5.85], [1.38, 7.01, 8.02], [0.01, 4.66, 8.07], [-1.35, 7.0, 8.02], [2.71, 6.19, 10.23], [1.42, 8.54, 10.21], [0.02, 6.24, 10.23], [-0.02, 4.73, 12.36], [1.4, 8.6, 12.9], [0.04, 6.38, 12.89], [2.65, 6.31, 12.88], [-1.36, 7.09, 13.77], [1.36, 7.09, 14.04], [-1.38, 5.65, 15.06], [-0.09, 7.81, 15.03], [-2.62, 7.83, 15.04], [0.0, 4.75, 15.88], [-1.36, 7.08, 16.35], [0.01, 6.19, 17.21], [2.81, 6.35, 17.2], [1.26, 8.7, 17.2], [1.36, 7.07, 18.18], [0.0, 4.72, 18.45], [-1.2, 2.05, 11.72]]}, "run_times": ["search for forms and paths on the learned potential PET-MAD, 16 runs (108 to 153 atoms): 1 to 378 s each on 8 vCPUs (AMD EPYC, AMD EPYC 9755, Intel Xeon).", "search for forms and paths on the learned potential PET-MAD, 2 runs (152 to 153 atoms): 40 to 1,166 s each on 16 vCPUs (AMD EPYC 9755, Intel Xeon).", "force constants on the learned potential PET-MAD, from which DFT's optimiser starts, 9 runs (152 to 153 atoms): 52 to 146 s each on 8 vCPUs (AMD EPYC, AMD EPYC 9755, Intel Xeon).", "r²SCAN relaxations of forms, paths and saddles in the DFT code, 12 runs (152 to 153 atoms): 17 to 126 s each on one H100.", "r²SCAN single point, with a search for lower electronic states, in the DFT code, 8 runs (109 to 153 atoms): 42 to 55 s each on one H100.", "PBEsol stresses of the perfect crystal, for its lattice, in the DFT code (1 atoms): 5 s on 16 vCPUs (AMD EPYC).", "PBEsol single point, with a search for lower electronic states, in the DFT code, 5 runs (109 to 153 atoms): 24 to 37 s each on one H100.", "RPBE stresses of the perfect crystal, for its lattice, in the DFT code (1 atoms): 5 s on 16 vCPUs (AMD EPYC).", "RPBE single point, with a search for lower electronic states, in the DFT code, 5 runs (109 to 153 atoms): 26 to 32 s each on one H100.", "r²SCAN single point, with a search for lower electronic states, in the DFT code, 2 runs (108 to 152 atoms): 49 to 50 s each on one H200.", "PBEsol single point, with a search for lower electronic states, in the DFT code, 2 runs (108 to 152 atoms): 22 to 23 s each on one H200.", "RPBE single point, with a search for lower electronic states, in the DFT code, 2 runs (108 to 152 atoms): 22 to 24 s each on one H200.", "r²SCAN relaxations of forms, paths and saddles in the DFT code, 4 runs (108 to 109 atoms): 287 to 868 s each on 8 vCPUs (AMD EPYC, Intel Xeon).", "r²SCAN single point, with a search for lower electronic states, in the DFT code (108 atoms): 1,091 s on 16 vCPUs (Intel Xeon).", "PBEsol single point, with a search for lower electronic states, in the DFT code (108 atoms): 134 s on 16 vCPUs (Intel Xeon).", "RPBE single point, with a search for lower electronic states, in the DFT code (108 atoms): 178 s on 16 vCPUs (Intel Xeon)."]}